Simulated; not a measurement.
{"formula": "Li2CaCrO4", "space_group": "I-42m", "property": "relaxed structure and formation energy", "method": {"name": "r²SCAN+U (U = 1 eV on Cr)", "program": "dft", "known_error": "On oxides and halides with a U in our tests, it missed measured formation enthalpies by 0.03 eV per atom and volumes by 1% on average. Its competing phases and elements may have used any of our builds. Put on one zero, their energies agreed within 0.13 meV per atom in nine of ten, but about one magnetic run in fifty ended in another state."}, "notes": ["A learned potential took the relaxation's first steps, and DFT finished it. No distortion of lower symmetry was looked for, except any that an order of spins or orbitals brings, so the crystal may be unstable against one.", "The hull is built from a list of measured and predicted phases of these elements, in the same method. Most of those were relaxed by a learned potential and then loosely by DFT, which in a few left the potential's cell as it was.", "The energies of the metals with a U, and of O₂, F₂ and Cl₂, each have a shift that is fitted to measured formation enthalpies.", "The formation energy is relative to bcc Li, fcc Ca, Cr's fitted energy and O₂'s fitted energy.", "Our list of phases has no other structure of this formula, so none was compared.", "Its gap is called direct or indirect in the zone of the magnetic cell, which is twice as large as the crystal's primitive cell and folds its bands.", "In our tests on oxides, the gap in r²SCAN with a U missed measured ones by 0.5 eV on average, and was about as often too wide as too narrow.", "r²SCAN+U can choose the wrong magnetic order, or give one to a crystal that really has none."], "caution": "Some of these results are doubtful; see the notes after them.", "values": {"formation_energy_eV_per_atom": -2.472, "energy_above_hull_meV_per_atom": 40, "band_gap_eV": 2.53, "gap_is_direct": false, "least_direct_gap_eV": 2.56, "density_g_per_cm3": 3.27, "volume_Å3_per_atom": 10.79, "magnetic_order": "antiferromagnetic", "kind_of_order_is_decided_in_this_method": true, "net_moment_μB_per_formula_unit": 0.0, "dimensions_of_bonding": 3, "is_polar": false, "nearest_neighbours_Å": {"Cr–O": 1.78, "Li–O": 1.96, "Ca–O": 2.38}, "neighbours": {"Li": "4 O at 1.96 Å [LiO₄, with angles of 96 and 142°]", "Ca": "8 O (4 at 2.38 and 4 at 2.71 Å) [CaO₈ triangular dodecahedron]", "Cr": "4 O at 1.78 Å [CrO₄ tetrahedron]", "O": "1 Cr at 1.78 Å, 2 Li at 1.96 Å and 2 Ca at 2.38 and 2.71 Å"}, "shortest_distances_of_other_pairs_Å": {"Li–Ca": 3.05, "Li–Cr": 3.05, "Li–Li": 3.26, "Ca–Cr": 3.26}, "lowest_mixture_of_other_formulas": [{"formula": "Li3CrO4", "space_group": "Pmn2_1", "share_of_atoms": 0.5, "formation_energy_eV_per_atom": -2.174, "structure_is_from": "the Materials Project"}, {"formula": "CaO", "space_group": "Fm-3m", "share_of_atoms": 0.25, "formation_energy_eV_per_atom": -3.293, "structure_is_from": "the Materials Project"}, {"formula": "LiCrO2", "space_group": "R-3m", "share_of_atoms": 0.25, "formation_energy_eV_per_atom": -2.41, "structure_is_from": "the Materials Project"}], "energy_above_that_mixture_meV_per_atom": 40}, "structure": {"cell": {"a": 5.149, "c": 6.512}, "sites": [["Li", "4d", 0, 0.5, 0.25], ["Ca", "2a", 0, 0, 0], ["Cr", "2b", 0, 0, 0.5], ["O", "8i", 0.2029, 0.2029, 0.3483]], "relaxed_in": "r²SCAN+U (U = 1 eV on Cr)", "before_relaxation": {"source": "a calculated one from the Alexandria database", "space_group": "I-42m", "cell": {"a": 5.192, "c": 6.76}, "sites": [["Li", "4d", 0, 0.5, 0.25], ["Ca", "2a", 0, 0, 0], ["Cr", "2b", 0, 0, 0.5], ["O", "8i", 0.2059, 0.2059, 0.3528]]}}, "notes_on_the_results": {"notes": ["Through its 4 O, Li shares edges with 4 Ca, and corners with 4 Li (Li–O–Li 136°) and 4 Cr. Through its 8 O, Ca shares edges with 8 Li and 2 Cr, and corners with 8 Ca and 4 Cr. Through its 4 O, Cr shares edges with 2 Ca, and corners with 8 Li and 4 Ca.", "Occupations of the d shells' natural orbitals, out of 1 for each spin, with U = 1 eV on Cr: Cr, majority 0.98 × 2, 0.37, 0.36 × 2 and minority 0.30, 0.29 × 2, 0.19 × 2.", "The electrons with a U may settle in several states, and this is the lowest that a search found in this cell."]}, "run_times": {"relaxation_and_ground_state": ["The learned potential PET-OMat, first guess at the structure, which DFT may not use (8 atoms): 11 s on 4 vCPUs (Intel Xeon).", "r²SCAN+U single point, 14 runs: from 5 s (8 atoms, 75 k-points, light settings) to 44 s (16 atoms, 216 k-points, spin-polarised) on 4 vCPUs (Intel Xeon), summing to 3.5 min.", "r²SCAN+U search for the lowest filling of the orbitals, 2 runs (3×3×3 k-mesh, spin-polarised, light settings): 6 s (8 atoms) and 15 s (16 atoms) on 4 vCPUs (Intel Xeon).", "r²SCAN+U relaxation (8 atoms, 5×5×5 k-mesh, spin-polarised, 6 steps): 15 s on 4 vCPUs (Intel Xeon).", "r²SCAN+U single point with band energies, 2 runs (16 atoms, 216 k-points, spin-polarised): 11 s (bands at 11 k-points) and 19 s (bands at 44 k-points) on 16 vCPUs (Intel Xeon).", "Together these used 25 vCPU-minutes."]}}